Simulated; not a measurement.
{"formula": "GdYbV2O8", "space_group": "I-4m2", "property": "orbital make-up of the electronic states", "method": {"name": "r²SCAN, with Löwdin's projections of the states", "program": "our DFT code", "known_error": "In our tests on 61 crystals, our DFT code and VASP agreed within 0.05 eV on a centre and 1 point on a share nine times in ten, but another choice of orbitals often changes a share by 10 to 60% of itself, and typically moves a centre by 0.1 eV, or by 0.3 for an early metal's d and 0.7 for a metal's p."}, "notes": ["Our DFT code projects the states on free atoms' orbitals, made orthogonal by Löwdin's method, and our own script averages over energy, so counts and shares are approximate.", "A shell's centre is the mean energy of the middle 80% of its filled states, over all its element's atoms, and its marks are the means around their 10% and 90% points. Its count includes its share of the bonds, so a formally empty shell has one too.", "What a shell has below the lowest energy that is counted, as in the 2s bands of N, O and F, is left out, so its count can be short.", "r²SCAN puts Gd's filled 4f states about 3 eV too high, and its empty ones too low.", "Energies are from the valence-band top, and states are counted down to −12 eV. A shell may have gaps between its marks, so its centre is a mean and needn't be a level. Weight in a distant band can pull a mark far out, and the centre too.", "The shares of the highest filled and the lowest empty state are means over any states that are degenerate with them. Those within 0.3 eV can differ, since a flatter band nearby can outweigh that state.", "The rest of the states lies in shells that aren't named, such as most elements' outer s, or in no orbital, as between the atoms. Most metals' empty p shells aren't projected on, so their neighbours' counts and shares take in part of that weight.", "The d shells of Gd and Yb are wide enough to take in part of the neighbours' states, so their weight in the filled states can be too high.", "These states are calculated without spin–orbit coupling, which would split Gd 4f and Yb 4f.", "The remaining notes are on the crystal's structure and ground state.", "r²SCAN binds trivalent Yb too weakly, by about 0.6 eV for each Yb atom beyond its usual error, and divalent YbCl₂ by 0.4, in our tests against measurement. It also puts Yb's filled 4f levels too high, which narrows the gap of a compound of divalent Yb or closes it.", "Beside the open 4f shell of trivalent Ce, Eu or Yb, the gap in r²SCAN usually opens at the 4f levels, and was 4 to 8 times too narrow in our tests on five oxides.", "With spin–orbit coupling a gap in r²SCAN is usually too narrow, so it needn't be nearer the real one than the gap without.", "r²SCAN can choose the wrong magnetic order, or give one to a crystal that really has none."], "values": {"filled_shells": {"Gd 5d": {"electrons_per_atom": 1.1, "centre_eV": -2.61, "lower_mark_eV": -3.8, "upper_mark_eV": -1.0}, "Gd 4f": {"electrons_per_atom": 7.1, "centre_eV": -1.78, "lower_mark_eV": -2.4, "upper_mark_eV": -1.1}, "Yb 5d": {"electrons_per_atom": 1.1, "centre_eV": -2.71, "lower_mark_eV": -3.8, "upper_mark_eV": -1.1}, "Yb 4f": {"electrons_per_atom": 13.0, "centre_eV": -1.27, "lower_mark_eV": -2.4, "upper_mark_eV": -0.2}, "V 3d": {"electrons_per_atom": 2.9, "centre_eV": -3.06, "lower_mark_eV": -3.9, "upper_mark_eV": -1.8}, "O 2p": {"electrons_per_atom": 4.8, "centre_eV": -1.99, "lower_mark_eV": -3.7, "upper_mark_eV": -0.4}}, "shares_within_0.3_eV_of_the_valence_band_top_percent": {"O 2p": 56, "Yb 4f": 41, "Gd 4f": 1, "the rest": 1}, "shares_within_0.3_eV_of_the_conduction_band_bottom_percent": {"Yb 4f": 94, "O 2p": 5, "V 3d": 1, "the rest": 1}, "shares_of_the_highest_filled_state_percent": {"Yb 4f": 50, "O 2p": 47, "Gd 4f": 1, "the rest": 1}, "shares_of_the_lowest_empty_state_percent": {"Yb 4f": 95, "O 2p": 3, "V 3d": 1, "the rest": 1}}, "structure": {"cell": {"a": 7.134, "c": 6.282}, "sites": [["Gd", "2a", 0, 0, 0], ["Yb", "2c", 0, 0.5, 0.25], ["V", "2b", 0, 0, 0.5], ["V", "2d", 0, 0.5, 0.75], ["O", "8i", 0.1862, 0, 0.6712], ["O", "8i", 0.3182, 0, 0.074]], "relaxed_in": "r²SCAN", "starting_structure": "a guess, made by putting other elements into another crystal's structure, and relaxing or resizing it with learned potentials"}, "ground_state": {"method": "r²SCAN", "program": "our DFT code", "energy_above_hull_meV_per_atom": 3, "magnetic_order": "antiferromagnetic"}, "run_times": {"this_property": ["Our DFT code, r²SCAN single point with density of states (24 atoms, 108 k-points, 726-point k-mesh for the density of states, spin-polarised): 13 min on 16 vCPUs (Intel Xeon)."]}}